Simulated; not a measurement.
{"material": "amorphous Al₀.₇Ti₀.₃O₁.₆₅ on AlGaAs₂", "family": "amorphous insulators on silicon, germanium and other cubic channels", "design": {"channel": "AlGaAs2", "host": "Al", "guest": "Ti", "share": 0.3, "nitrogen": 0}, "what": "one periodic stack of amorphous Al₀.₇Ti₀.₃O₁.₆₅ and AlGaAs₂(001), with two interfaces", "formula": "Al64Ga24Ti17As40O106", "method": "A stack is periodic, with two abrupt interfaces on AlGaAs₂(001), and has no native oxide, interlayer, hydrogen or fixed charge. Both of the channel's faces end in Al and Ga. The insulator has just enough extra anions to take the electrons of the faces' cut bonds. The channel is an unstrained, ordered cell of eight atoms, and not a random alloy. The insulator was melted and quenched between the faces by the learned potential PET-MAD, with every mass set to 25 u, under restraints that keep the channel whole, its back bonds free of anions, the anions apart and the film unpolarised. Then r²SCAN relaxed it for up to about eight steps at one k-point, with the channel's inner planes held, and lined up the two sides by the potentials at their atoms. The insulator's edges are medians over 6 cells of the glass alone, which PET-MAD quenched and r²SCAN relaxed. They are from PBE0 with 1/ε∞ of exact exchange, in one snapshot of PET-MAD's zero-point and 300 K vibrations. The channel's edges are HSE06's at r²SCAN's lattice, with the valence edge raised as spin–orbit coupling raises r²SCAN's. The code is our DFT code, but for the channel's lattice and spin–orbit shift and the glass's ε∞, which are VASP's.", "check_against_measurements": {"summary": "This method failed its check, against internal photoemission from one group on 12 channels and photoemission from seven groups on silicon. Between channels, a change in the insulator's conduction edge over the channel's valence edge was 0.68 eV off (root mean square), where 0.5 was allowed and predicting no change gives 0.70. A change of insulator was 0.69 eV off for electrons, against 0.64, and 0.87 for holes, against 0.92. Without silica, both were about twice as far off as predicting no change. Against internal photoemission, the conduction edges of insulators other than silica lay 0.5 eV too low on silicon, on average, and 0.5 eV too high on germanium. Barriers for holes were 0.7 eV too high on average, and Al₂O₃'s and HfO₂'s on silicon 0.9 to 2.3 eV too high. Nine of the alloy channels weren't compared, SiGe among them. The channel's gap, which the barrier for electrons subtracts, is unchecked, as are the density, the permittivity and the bonds.", "properties": {}}, "caveats": ["The potential feels no long-range field, and it sets where the ions near the interface end up, and so the interface's dipole. Melting eight pairs again in r²SCAN moved their mean barriers by up to 0.7 eV, and the standard errors leave that out.", "A stack has a gap if r²SCAN gives it over 0.3 eV at its one k-point. The others are averaged in, and the mean is unsound if they are the majority.", "By our own rule, a cell is partly crystallised if its cations' strongest Bragg peak is over half a perfect crystal's. Glassy ones have 0.15 to 0.4 of it, and some lie between.", "The hybrid's gaps of these glasses can miss those of real films by about 2 eV either way. Silica's is 9.9 eV against a measured 8.9 (Afanas'ev and Stesmans, 2000)."], "this_stack": {"electron_barrier_ev": 0.892, "hole_barrier_ev": 3.432, "r2scan_gap_at_one_k_point_ev": 1.535}, "mean_of_all_stacks": {"electron_barrier_ev": 0.657, "hole_barrier_ev": 3.669, "percent_with_a_gap": 100.0}, "partly_crystallised": false, "strongest_bragg_peak_of_the_cations": 0.193, "mean_atom_of_the_channel_faces": {"bonds_to_insulator_anions": 2.062, "bonds_to_insulator_cations": 0.375, "bonds_along_the_face": 0.0, "share_with_under_four_bonds": 0.0}, "largest_force_left_ev_angstrom": 0.1, "quench_ps": 13.8, "structure_from_learned_potential": {"lattice_angstrom": [[11.347, 0.0, 0.0], [0.0, 11.347, 0.0], [0.0, 0.0, 31.112]], "sites_fractional": [["Al", 0.0397, 0.0369, 0.4598], ["Ga", 0.2463, 0.2478, 0.4431], ["Al", 0.9698, 0.4786, 0.4583], ["Ga", 0.2979, 0.7842, 0.4551], ["Al", 0.4974, 0.0218, 0.45], ["Ga", 0.7639, 0.2545, 0.4512], ["Al", 0.4591, 0.4521, 0.4584], ["Ga", 0.7741, 0.7557, 0.457], ["As", 0.117, 0.3864, 0.4093], ["As", 0.3728, 0.1251, 0.4011], ["As", 0.1332, 0.8796, 0.4156], ["As", 0.3866, 0.622, 0.4131], ["As", 0.6213, 0.3749, 0.4127], ["As", 0.8849, 0.118, 0.4106], ["As", 0.6347, 0.8792, 0.4134], ["As", 0.8862, 0.6267, 0.4087], ["Al", 0.0004, 0.2521, 0.3645], ["Ga", 0.2458, 0.996, 0.3626], ["Al", 0.0084, 0.7547, 0.3656], ["Ga", 0.2514, 0.507, 0.3656], ["Al", 0.5045, 0.2541, 0.363], ["Ga", 0.7542, 0.9986, 0.3651], ["Al", 0.5083, 0.7509, 0.3667], ["Ga", 0.7496, 0.5036, 0.366], ["As", 0.1246, 0.125, 0.3191], ["As", 0.3754, 0.375, 0.3191], ["As", 0.1246, 0.625, 0.3191], ["As", 0.3754, 0.875, 0.3191], ["As", 0.6246, 0.125, 0.3191], ["As", 0.8754, 0.375, 0.3191], ["As", 0.6246, 0.625, 0.3191], ["As", 0.8754, 0.875, 0.3191], ["Al", 0.0, 0.0, 0.2735], ["Ga", 0.25, 0.25, 0.2735], ["Al", 0.0, 0.5, 0.2735], ["Ga", 0.25, 0.75, 0.2735], ["Al", 0.5, 0.0, 0.2735], ["Ga", 0.75, 0.25, 0.2735], ["Al", 0.5, 0.5, 0.2735], ["Ga", 0.75, 0.75, 0.2735], ["As", 0.1246, 0.375, 0.228], ["As", 0.3754, 0.125, 0.228], ["As", 0.1246, 0.875, 0.228], ["As", 0.3754, 0.625, 0.228], ["As", 0.6246, 0.375, 0.228], ["As", 0.8754, 0.125, 0.228], ["As", 0.6246, 0.875, 0.228], ["As", 0.8754, 0.625, 0.228], ["Al", 0.0, 0.25, 0.1824], ["Ga", 0.25, 0.0, 0.1824], ["Al", 0.0, 0.75, 0.1824], ["Ga", 0.25, 0.5, 0.1824], ["Al", 0.5, 0.25, 0.1824], ["Ga", 0.75, 0.0, 0.1824], ["Al", 0.5, 0.75, 0.1824], ["Ga", 0.75, 0.5, 0.1824], ["As", 0.1246, 0.125, 0.1368], ["As", 0.3754, 0.375, 0.1368], ["As", 0.1246, 0.625, 0.1368], ["As", 0.3754, 0.875, 0.1368], ["As", 0.6246, 0.125, 0.1368], ["As", 0.8754, 0.375, 0.1368], ["As", 0.6246, 0.625, 0.1368], ["As", 0.8754, 0.875, 0.1368], ["Al", 0.0003, 0.0023, 0.0903], ["Ga", 0.2516, 0.2486, 0.0925], ["Al", 0.0032, 0.5016, 0.092], ["Ga", 0.2496, 0.7536, 0.0882], ["Al", 0.5051, 0.9941, 0.0906], ["Ga", 0.752, 0.2458, 0.0905], ["Al", 0.5036, 0.5056, 0.0881], ["Ga", 0.7472, 0.7492, 0.091], ["As", 0.1273, 0.3745, 0.0476], ["As", 0.374, 0.1243, 0.0466], ["As", 0.1228, 0.8868, 0.0412], ["As", 0.381, 0.6389, 0.0414], ["As", 0.6314, 0.3703, 0.0438], ["As", 0.8806, 0.1276, 0.0426], ["As", 0.615, 0.8591, 0.0462], ["As", 0.8879, 0.631, 0.0465], ["Al", 0.0068, 0.2615, 0.9967], ["Ga", 0.2193, 0.0481, 0.9982], ["Al", 0.9927, 0.7662, 0.9942], ["Ga", 0.2813, 0.4749, 0.0068], ["Al", 0.4894, 0.2505, 0.0001], ["Ga", 0.7694, 0.9624, 0.0104], ["Al", 0.445, 0.7637, 0.975], ["Ga", 0.7949, 0.4727, 0.0071], ["Al", 0.0664, 0.6432, 0.7234], ["Al", 0.6493, 0.0318, 0.8441], ["Ti", 0.839, 0.3595, 0.8299], ["Ti", 0.3051, 0.8061, 0.7472], ["Al", 0.0081, 0.261, 0.6333], ["O", 0.4149, 0.9007, 0.4733], ["O", 0.8349, 0.0369, 0.6602], ["O", 0.944, 0.2354, 0.8312], ["O", 0.0947, 0.1541, 0.8748], ["Al", 0.615, 0.2481, 0.9137], ["O", 0.7864, 0.7012, 0.577], ["O", 0.6644, 0.9098, 0.877], ["O", 0.5683, 0.5059, 0.816], ["Ti", 0.8522, 0.6324, 0.5299], ["Al", 0.8184, 0.8972, 0.9248], ["O", 0.9884, 0.0493, 0.7331], ["O", 0.3815, 0.1246, 0.73], ["O", 0.1086, 0.5628, 0.7765], ["Al", 0.8731, 0.036, 0.7746], ["Al", 0.199, 0.648, 0.931], ["O", 0.6815, 0.3069, 0.8152], ["O", 0.8816, 0.4139, 0.7786], ["Al", 0.7309, 0.4589, 0.6033], ["O", 0.1693, 0.628, 0.8761], ["O", 0.4432, 0.9083, 0.8804], ["Al", 0.7285, 0.0268, 0.7032], ["O", 0.9002, 0.0033, 0.9005], ["Al", 0.8819, 0.4047, 0.7229], ["O", 0.4544, 0.9191, 0.9612], ["Al", 0.3438, 0.3657, 0.5324], ["O", 0.1145, 0.1782, 0.6689], ["Ti", 0.1539, 0.9449, 0.8163], ["Al", 0.3149, 0.9041, 0.9134], ["O", 0.0443, 0.4109, 0.6158], ["Ti", 0.5607, 0.9931, 0.9258], ["O", 0.1734, 0.9152, 0.7519], ["O", 0.8337, 0.805, 0.6551], ["O", 0.1407, 0.1498, 0.4739], ["O", 0.1185, 0.1819, 0.9695], ["O", 0.8334, 0.5398, 0.6372], ["Al", 0.0434, 0.9058, 0.7195], ["Ti", 0.1107, 0.175, 0.5372], ["Al", 0.3413, 0.873, 0.6104], ["Al", 0.6969, 0.7579, 0.8573], ["O", 0.7941, 0.9215, 0.7447], ["O", 0.7822, 0.7515, 0.9104], ["Al", 0.5331, 0.5045, 0.8705], ["O", 0.2116, 0.705, 0.7219], ["Al", 0.9137, 0.9163, 0.5429], ["O", 0.8098, 0.4534, 0.5551], ["O", 0.7583, 0.5171, 0.9507], ["Ti", 0.51, 0.8697, 0.5242], ["O", 0.2472, 0.2379, 0.5411], ["O", 0.1856, 0.36, 0.8216], ["O", 0.7374, 0.4176, 0.7053], ["Al", 0.5452, 0.3726, 0.7872], ["O", 0.084, 0.6162, 0.5775], ["Ti", 0.2511, 0.6434, 0.5567], ["O", 0.7613, 0.281, 0.9061], ["Al", 0.0745, 0.4643, 0.5576], ["O", 0.3174, 0.7313, 0.8074], ["Ti", 0.7537, 0.6889, 0.6348], ["Al", 0.4857, 0.6386, 0.6299], ["O", 0.0535, 0.6656, 0.659], ["O", 0.283, 0.9886, 0.6412], ["O", 0.4415, 0.3255, 0.5743], ["O", 0.0022, 0.0205, 0.8138], ["Al", 0.082, 0.7436, 0.6117], ["O", 0.0776, 0.6871, 0.9603], ["O", 0.6423, 0.9563, 0.5197], ["O", 0.4232, 0.2853, 0.8106], ["O", 0.5808, 0.2627, 0.7464], ["O", 0.5534, 0.1695, 0.9586], ["O", 0.2297, 0.4736, 0.5448], ["O", 0.6131, 0.6936, 0.6644], ["Ti", 0.3895, 0.1081, 0.7876], ["Al", 0.3209, 0.3464, 0.8475], ["O", 0.4441, 0.1283, 0.6366], ["Ti", 0.166, 0.666, 0.8221], ["Ti", 0.5723, 0.6393, 0.7725], ["O", 0.0212, 0.3154, 0.5378], ["O", 0.2182, 0.9149, 0.8671], ["Al", 0.1055, 0.2194, 0.8187], ["O", 0.0515, 0.9301, 0.6612], ["Al", 0.371, 0.4034, 0.9262], ["O", 0.8826, 0.8669, 0.9783], ["O", 0.8305, 0.9975, 0.5829], ["O", 0.0801, 0.2708, 0.7611], ["O", 0.7104, 0.6702, 0.7497], ["O", 0.0838, 0.1221, 0.594], ["O", 0.99, 0.5084, 0.7064], ["O", 0.5539, 0.7205, 0.5223], ["Al", 0.6758, 0.178, 0.7824], ["O", 0.9374, 0.2888, 0.6878], ["O", 0.6997, 0.9736, 0.9539], ["O", 0.7444, 0.6153, 0.491], ["O", 0.9893, 0.8479, 0.5872], ["O", 0.6073, 0.5594, 0.5966], ["O", 0.3898, 0.3582, 0.9816], ["O", 0.6721, 0.3313, 0.6239], ["O", 0.3487, 0.3469, 0.4737], ["Al", 0.8622, 0.3235, 0.53], ["O", 0.7814, 0.0791, 0.8208], ["O", 0.8819, 0.4566, 0.8726], ["O", 0.7774, 0.1377, 0.7428], ["O", 0.5813, 0.1202, 0.8832], ["Al", 0.9071, 0.9248, 0.6301], ["O", 0.5032, 0.4838, 0.7444], ["O", 0.3121, 0.7603, 0.9392], ["O", 0.6668, 0.1571, 0.6692], ["O", 0.2941, 0.2789, 0.9001], ["O", 0.2672, 0.5131, 0.948], ["Ti", 0.5216, 0.2508, 0.6128], ["O", 0.4778, 0.4787, 0.513], ["Ti", 0.7643, 0.1353, 0.6158], ["O", 0.259, 0.0348, 0.9389], ["O", 0.8776, 0.2378, 0.6002], ["O", 0.232, 0.1204, 0.807], ["Al", 0.6867, 0.6468, 0.934], ["O", 0.8725, 0.3663, 0.473], ["O", 0.5685, 0.6855, 0.9643], ["Al", 0.4276, 0.8341, 0.8304], ["Al", 0.5173, 0.8088, 0.6901], ["Al", 0.989, 0.5268, 0.6494], ["Al", 0.5281, 0.5875, 0.5469], ["O", 0.5344, 0.3835, 0.9096], ["Al", 0.1905, 0.1662, 0.9179], ["Al", 0.6451, 0.1113, 0.5237], ["O", 0.5619, 0.0762, 0.7991], ["Ti", 0.4246, 0.0384, 0.6836], ["O", 0.3766, 0.8921, 0.7041], ["O", 0.4155, 0.9194, 0.565], ["Al", 0.0324, 0.1905, 0.7168], ["O", 0.6279, 0.145, 0.5792], ["O", 0.9698, 0.7681, 0.7359], ["O", 0.4018, 0.6222, 0.579], ["O", 0.4468, 0.7912, 0.6377], ["O", 0.9121, 0.3665, 0.9729], ["O", 0.0833, 0.7957, 0.8158], ["Al", 0.1438, 0.0485, 0.6399], ["O", 0.8068, 0.7736, 0.8189], ["O", 0.2266, 0.7765, 0.5968], ["O", 0.7658, 0.2082, 0.5117], ["O", 0.3723, 0.9427, 0.7939], ["O", 0.4734, 0.7275, 0.7375], ["Ti", 0.636, 0.3063, 0.6923], ["O", 0.4857, 0.3398, 0.6692], ["O", 0.9924, 0.5389, 0.5103], ["O", 0.2571, 0.4169, 0.727], ["O", 0.6232, 0.6235, 0.8831], ["Ti", 0.3959, 0.4501, 0.7022], ["Al", 0.1528, 0.4123, 0.768], ["Al", 0.8224, 0.7754, 0.7641], ["O", 0.2613, 0.7156, 0.5075], ["O", 0.5606, 0.7565, 0.8186], ["Al", 0.9448, 0.0952, 0.8615], ["O", 0.0008, 0.019, 0.514], ["O", 0.3915, 0.5626, 0.664], ["O", 0.8751, 0.7998, 0.5054], ["Al", 0.8379, 0.4042, 0.9231], ["O", 0.584, 0.9551, 0.6926], ["O", 0.3768, 0.4777, 0.8714], ["O", 0.5548, 0.1376, 0.4796]]}, "structure_after_r2scan": {"lattice_angstrom": [[11.347, 0.0, 0.0], [0.0, 11.347, 0.0], [0.0, 0.0, 31.112]], "sites_fractional": [["Al", 0.0296, 0.0301, 0.4594], ["Ga", 0.2363, 0.242, 0.4446], ["Al", 0.9638, 0.4779, 0.4577], ["Ga", 0.2926, 0.7779, 0.4558], ["Al", 0.4859, 0.0178, 0.4505], ["Ga", 0.7579, 0.2489, 0.4489], ["Al", 0.4506, 0.4457, 0.4596], ["Ga", 0.7626, 0.7515, 0.4568], ["As", 0.1133, 0.385, 0.41], ["As", 0.365, 0.124, 0.4017], ["As", 0.1299, 0.8755, 0.4159], ["As", 0.3834, 0.6182, 0.4139], ["As", 0.6141, 0.3714, 0.4131], ["As", 0.881, 0.115, 0.4094], ["As", 0.6285, 0.8791, 0.4138], ["As", 0.88, 0.6269, 0.4091], ["Al", 0.9986, 0.2507, 0.3643], ["Ga", 0.242, 0.9922, 0.3625], ["Al", 0.0057, 0.7526, 0.3656], ["Ga", 0.2494, 0.5045, 0.3656], ["Al", 0.5, 0.2501, 0.3631], ["Ga", 0.7503, 0.9957, 0.3644], ["Al", 0.5047, 0.748, 0.3667], ["Ga", 0.746, 0.5003, 0.366], ["As", 0.1246, 0.125, 0.3191], ["As", 0.3754, 0.375, 0.3191], ["As", 0.1246, 0.625, 0.3191], ["As", 0.3754, 0.875, 0.3191], ["As", 0.6246, 0.125, 0.3191], ["As", 0.8754, 0.375, 0.3191], ["As", 0.6246, 0.625, 0.3191], ["As", 0.8754, 0.875, 0.3191], ["Al", 0.0, 0.0, 0.2735], ["Ga", 0.25, 0.25, 0.2735], ["Al", 0.0, 0.5, 0.2735], ["Ga", 0.25, 0.75, 0.2735], ["Al", 0.5, 0.0, 0.2735], ["Ga", 0.75, 0.25, 0.2735], ["Al", 0.5, 0.5, 0.2735], ["Ga", 0.75, 0.75, 0.2735], ["As", 0.1246, 0.375, 0.228], ["As", 0.3754, 0.125, 0.228], ["As", 0.1246, 0.875, 0.228], ["As", 0.3754, 0.625, 0.228], ["As", 0.6246, 0.375, 0.228], ["As", 0.8754, 0.125, 0.228], ["As", 0.6246, 0.875, 0.228], ["As", 0.8754, 0.625, 0.228], ["Al", 0.0, 0.25, 0.1824], ["Ga", 0.25, 0.0, 0.1824], ["Al", 0.0, 0.75, 0.1824], ["Ga", 0.25, 0.5, 0.1824], ["Al", 0.5, 0.25, 0.1824], ["Ga", 0.75, 0.0, 0.1824], ["Al", 0.5, 0.75, 0.1824], ["Ga", 0.75, 0.5, 0.1824], ["As", 0.1246, 0.125, 0.1368], ["As", 0.3754, 0.375, 0.1368], ["As", 0.1246, 0.625, 0.1368], ["As", 0.3754, 0.875, 0.1368], ["As", 0.6246, 0.125, 0.1368], ["As", 0.8754, 0.375, 0.1368], ["As", 0.6246, 0.625, 0.1368], ["As", 0.8754, 0.875, 0.1368], ["Al", 0.9992, 0.0024, 0.0903], ["Ga", 0.2499, 0.2493, 0.0926], ["Al", 0.0023, 0.5017, 0.0921], ["Ga", 0.2482, 0.7534, 0.0892], ["Al", 0.5044, 0.9935, 0.0905], ["Ga", 0.751, 0.2462, 0.0911], ["Al", 0.5026, 0.5056, 0.0884], ["Ga", 0.746, 0.75, 0.0918], ["As", 0.1238, 0.3734, 0.0475], ["As", 0.371, 0.1231, 0.0469], ["As", 0.1217, 0.8842, 0.0415], ["As", 0.3775, 0.6382, 0.042], ["As", 0.6279, 0.3689, 0.0443], ["As", 0.8759, 0.1257, 0.0429], ["As", 0.6095, 0.8536, 0.046], ["As", 0.8831, 0.6294, 0.047], ["Al", 0.0016, 0.2587, 0.9981], ["Ga", 0.2157, 0.0466, 0.9994], ["Al", 0.9879, 0.7631, 0.9962], ["Ga", 0.2777, 0.4736, 0.0078], ["Al", 0.4856, 0.2503, 0.0009], ["Ga", 0.7635, 0.9603, 0.012], ["Al", 0.434, 0.7575, 0.9746], ["Ga", 0.7903, 0.4707, 0.0079], ["Al", 0.053, 0.6369, 0.7251], ["Al", 0.6337, 0.0247, 0.8448], ["Ti", 0.8249, 0.3508, 0.8329], ["Ti", 0.2923, 0.8007, 0.7487], ["Al", 0.9843, 0.2692, 0.6414], ["O", 0.407, 0.8958, 0.4742], ["O", 0.8166, 0.0147, 0.6625], ["O", 0.9319, 0.2276, 0.8324], ["O", 0.0834, 0.1502, 0.8767], ["Al", 0.6049, 0.2427, 0.9133], ["O", 0.7701, 0.6926, 0.5771], ["O", 0.646, 0.9022, 0.8774], ["O", 0.5524, 0.4986, 0.8155], ["Ti", 0.8369, 0.6276, 0.5293], ["Al", 0.8125, 0.8906, 0.9278], ["O", 0.9735, 0.0403, 0.735], ["O", 0.3633, 0.1175, 0.7307], ["O", 0.0967, 0.5526, 0.7774], ["Al", 0.857, 0.0268, 0.7763], ["Al", 0.1888, 0.6435, 0.9321], ["O", 0.6662, 0.3004, 0.8156], ["O", 0.8679, 0.4097, 0.7822], ["Al", 0.7135, 0.4544, 0.6027], ["O", 0.1587, 0.6235, 0.8772], ["O", 0.4252, 0.9005, 0.8804], ["Al", 0.7123, 0.0173, 0.7053], ["O", 0.8886, 0.9978, 0.902], ["Al", 0.8641, 0.4047, 0.7269], ["O", 0.4512, 0.9125, 0.9631], ["Al", 0.3305, 0.3601, 0.533], ["O", 0.088, 0.1683, 0.6672], ["Ti", 0.1369, 0.9353, 0.8176], ["Al", 0.2985, 0.8991, 0.913], ["O", 0.0258, 0.4088, 0.6194], ["Ti", 0.5529, 0.9878, 0.9277], ["O", 0.1599, 0.9094, 0.7532], ["O", 0.8246, 0.7875, 0.6564], ["O", 0.1306, 0.1418, 0.4746], ["O", 0.1137, 0.1785, 0.971], ["O", 0.816, 0.5327, 0.6375], ["Al", 0.0303, 0.8983, 0.7206], ["Ti", 0.0989, 0.1644, 0.5376], ["Al", 0.3282, 0.8696, 0.6103], ["Al", 0.6865, 0.7525, 0.8582], ["O", 0.7778, 0.9122, 0.7468], ["O", 0.7695, 0.7481, 0.9123], ["Al", 0.523, 0.4985, 0.8703], ["O", 0.1981, 0.6977, 0.7249], ["Al", 0.9038, 0.9072, 0.5433], ["O", 0.792, 0.444, 0.5549], ["O", 0.7497, 0.512, 0.9515], ["Ti", 0.5016, 0.8699, 0.5254], ["O", 0.2322, 0.235, 0.542], ["O", 0.1739, 0.354, 0.8233], ["O", 0.7209, 0.4116, 0.7081], ["Al", 0.5308, 0.3643, 0.7866], ["O", 0.0727, 0.6074, 0.579], ["Ti", 0.2374, 0.6362, 0.5569], ["O", 0.7513, 0.278, 0.9048], ["Al", 0.06, 0.4555, 0.5591], ["O", 0.3062, 0.7225, 0.8089], ["Ti", 0.7361, 0.6807, 0.6346], ["Al", 0.4702, 0.6335, 0.6306], ["O", 0.0444, 0.6606, 0.6607], ["O", 0.2701, 0.9828, 0.6434], ["O", 0.4281, 0.3183, 0.5751], ["O", 0.9867, 0.0109, 0.8158], ["Al", 0.0718, 0.735, 0.6126], ["O", 0.0674, 0.6821, 0.9612], ["O", 0.6383, 0.9515, 0.5223], ["O", 0.4085, 0.2778, 0.8106], ["O", 0.5665, 0.2533, 0.7465], ["O", 0.5478, 0.1673, 0.9594], ["O", 0.2153, 0.4665, 0.5458], ["O", 0.5968, 0.6871, 0.6656], ["Ti", 0.3745, 0.1005, 0.7882], ["Al", 0.3102, 0.3407, 0.8486], ["O", 0.4394, 0.1153, 0.6368], ["Ti", 0.1556, 0.6566, 0.8227], ["Ti", 0.5591, 0.6311, 0.7727], ["O", 0.0034, 0.3071, 0.5411], ["O", 0.1955, 0.9106, 0.8693], ["Al", 0.0948, 0.2134, 0.8207], ["O", 0.0382, 0.9211, 0.6624], ["Al", 0.3621, 0.4003, 0.927], ["O", 0.8778, 0.8643, 0.9805], ["O", 0.8207, 0.9852, 0.5846], ["O", 0.0712, 0.2599, 0.7631], ["O", 0.6993, 0.6595, 0.7513], ["O", 0.0852, 0.0845, 0.5881], ["O", 0.9672, 0.5094, 0.7082], ["O", 0.54, 0.7194, 0.5246], ["Al", 0.661, 0.1711, 0.7831], ["O", 0.9235, 0.2868, 0.6947], ["O", 0.6927, 0.9692, 0.955], ["O", 0.729, 0.611, 0.4905], ["O", 0.9755, 0.8349, 0.588], ["O", 0.5917, 0.5567, 0.5972], ["O", 0.3846, 0.3568, 0.9823], ["O", 0.651, 0.3339, 0.6264], ["O", 0.3397, 0.3411, 0.4748], ["Al", 0.8511, 0.3252, 0.5255], ["O", 0.7655, 0.0724, 0.8218], ["O", 0.8756, 0.4493, 0.8739], ["O", 0.7627, 0.1279, 0.7441], ["O", 0.569, 0.1142, 0.884], ["Al", 0.8951, 0.9092, 0.6315], ["O", 0.4886, 0.4745, 0.7438], ["O", 0.2993, 0.7581, 0.9406], ["O", 0.66, 0.1517, 0.6697], ["O", 0.2847, 0.2744, 0.9012], ["O", 0.2602, 0.5109, 0.9488], ["Ti", 0.5109, 0.2425, 0.6127], ["O", 0.4655, 0.4743, 0.5142], ["Ti", 0.755, 0.1155, 0.6177], ["O", 0.2533, 0.0312, 0.9397], ["O", 0.8681, 0.2201, 0.6093], ["O", 0.2198, 0.1118, 0.8089], ["Al", 0.6759, 0.6394, 0.934], ["O", 0.8652, 0.3641, 0.4699], ["O", 0.553, 0.6741, 0.9624], ["Al", 0.4171, 0.8253, 0.8309], ["Al", 0.5023, 0.8023, 0.6908], ["Al", 0.97, 0.5278, 0.6512], ["Al", 0.513, 0.5851, 0.5475], ["O", 0.5251, 0.3784, 0.9095], ["Al", 0.1822, 0.1616, 0.9191], ["Al", 0.638, 0.1073, 0.5241], ["O", 0.5458, 0.0691, 0.8], ["Ti", 0.4089, 0.0314, 0.6843], ["O", 0.3629, 0.8844, 0.7054], ["O", 0.4044, 0.919, 0.5659], ["Al", 0.0186, 0.1809, 0.7192], ["O", 0.6221, 0.1427, 0.5797], ["O", 0.957, 0.7619, 0.7377], ["O", 0.3868, 0.6167, 0.58], ["O", 0.4319, 0.7865, 0.6382], ["O", 0.904, 0.361, 0.9737], ["O", 0.0712, 0.7851, 0.8159], ["Al", 0.1287, 0.0382, 0.6389], ["O", 0.7964, 0.7671, 0.8202], ["O", 0.2141, 0.7717, 0.5967], ["O", 0.7568, 0.2055, 0.5101], ["O", 0.3592, 0.9331, 0.7944], ["O", 0.4604, 0.7206, 0.7384], ["Ti", 0.6223, 0.3002, 0.6921], ["O", 0.4671, 0.3258, 0.6706], ["O", 0.9776, 0.5298, 0.5117], ["O", 0.2417, 0.407, 0.7272], ["O", 0.6183, 0.6142, 0.8822], ["Ti", 0.3808, 0.4399, 0.7019], ["Al", 0.1413, 0.4027, 0.7693], ["Al", 0.8096, 0.767, 0.7655], ["O", 0.2501, 0.7077, 0.5076], ["O", 0.5494, 0.7476, 0.8189], ["Al", 0.9343, 0.0892, 0.8633], ["O", 0.9826, 0.0097, 0.5122], ["O", 0.3776, 0.5553, 0.6649], ["O", 0.864, 0.7897, 0.5064], ["Al", 0.8294, 0.3987, 0.9242], ["O", 0.5689, 0.9487, 0.6942], ["O", 0.3666, 0.4724, 0.8716], ["O", 0.5381, 0.129, 0.4829]]}, "definitions": "The barrier for holes is the channel's valence edge less the insulator's, and that for electrons is the insulator's conduction edge less the channel's. By our own rule, the glass's valence edge passes over one filled level for every 20 anions, which in oxides usually puts it 0.2 to 0.7 eV under the highest, and with nitrogen can put it further. Its conduction edge passes over up to as many empty levels that are spread over fewer than ten atoms.", "run_times": ["r²SCAN and HSE06 on the channel's crystal in our DFT code (8 atoms): 41 s on 16 vCPUs (AMD EPYC).", "melt, quench and vibrations of the glass with PET-MAD, 6 runs (114 atoms): 2,612 to 3,048 s each on 4 vCPUs (AMD EPYC).", "r²SCAN relaxation of the glass in our DFT code, 6 runs (114 atoms): 104 to 600 s each on 16 vCPUs (AMD EPYC, Intel Xeon).", "levels of the glass in our DFT code, once with HSE06 and twice with dielectric-dependent PBE0, 6 runs (114 atoms): 201 to 953 s each on 16 vCPUs (AMD EPYC).", "melt and quench of the insulator on the channel with PET-MAD, 10 runs (251 atoms): 577 to 1,556 s each on 16 vCPUs (AMD EPYC, Intel Xeon).", "r²SCAN relaxation of the stack in our DFT code, 10 runs (251 atoms): 213 to 813 s each on 16 vCPUs (AMD EPYC, Intel Xeon)."]}